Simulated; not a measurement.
{"formula": "BaRh2In5", "space_group": "Immm", "property": "relaxed structure and formation energy", "method": {"name": "r²SCAN", "program": "dft", "known_error": "On alloys and other crystals with few anions or none in our tests, it missed measured formation enthalpies by 0.05 eV per atom and volumes by 1.5% on average. Its competing phases and elements may have used one too. Put on one zero, their energies agreed within 0.13 meV per atom in nine of ten, but about one magnetic run in fifty ended in another state."}, "notes": ["A learned potential took the relaxation's first steps, and DFT finished it. No distortion of lower symmetry was looked for, except any that an order of spins or orbitals brings, so the crystal may be unstable against one.", "The hull is built from a list of measured and predicted phases of these elements, in the same method. Most of those were relaxed by a learned potential and then loosely by DFT, which in a few left the potential's cell as it was.", "In our tests the cohesive energies of 22 transition metals missed by 0.4 eV per atom on average, and a compound carries its elements' errors in proportion.", "The states at the Fermi level are averaged over about 0.1 eV.", "A label such as In1 counts that element's sites, in the structure's order.", "The formation energy is relative to bcc Ba, fcc Rh and tetragonal In.", "Our list of phases has no other structure of this formula, so none was compared."], "values": {"formation_energy_eV_per_atom": -0.529, "energy_above_hull_meV_per_atom": 23, "cohesive_energy_eV_per_atom": 3.64, "band_gap_eV": 0.0, "states_at_fermi_level_per_eV_per_atom": 0.5, "unenhanced_sommerfeld_coefficient_mJ_per_K2_per_mol_of_atoms": 1.17, "density_g_per_cm3": 7.88, "volume_Å3_per_atom": 24.17, "magnetic_order": "none", "dimensions_of_bonding": 3, "is_polar": false, "nearest_neighbours_Å": {"Rh–In": 2.57, "Ba–In": 3.69}, "neighbours": {"Ba": "14 In (8 at 3.69, 2 at 3.90 and 4 at 4.13 Å), 4 Rh at 3.76 Å and 2 Ba at 4.42 Å", "Rh": "7 In (1 at 2.57, 2 at 2.68 and 4 at 2.81 Å) and 2 Ba at 3.76 Å", "In1": "2 Rh at 2.57 Å (180° apart), 8 In at 3.23 Å and 2 Ba at 3.90 Å", "In2": "3 Rh (1 at 2.68 and 2 at 2.81 Å), 6 In at 3.07 to 3.55 Å and 3 Ba (2 at 3.69 and 1 at 4.13 Å)"}, "lowest_mixture_of_other_formulas": [{"formula": "Rh5In6", "space_group": "P-3m1", "share_of_atoms": 0.393, "formation_energy_eV_per_atom": -0.512, "structure_is_from": "our own calculations"}, {"formula": "Ba2Rh4In13", "space_group": "Cmc2_1", "share_of_atoms": 0.339, "formation_energy_eV_per_atom": -0.516, "structure_is_by_analogy": true}, {"formula": "BaIn2", "space_group": "Imma", "share_of_atoms": 0.268, "formation_energy_eV_per_atom": -0.655, "structure_is_from": "the Materials Project"}], "energy_above_that_mixture_meV_per_atom": 23}, "structure": {"cell": {"a": 4.42, "b": 7.799, "c": 11.217}, "sites": [["Ba", "2a", 0, 0, 0], ["Rh", "4j", 0.5, 0, 0.2708], ["In", "2d", 0.5, 0, 0.5], ["In", "8l", 0, 0.1969, 0.3415]], "relaxed_in": "r²SCAN", "before_relaxation": {"source": "a calculated one from the Alexandria database", "space_group": "Immm", "cell": {"a": 4.423, "b": 7.925, "c": 11.245}, "sites": [["Ba", "2a", 0, 0, 0], ["Rh", "4j", 0.5, 0, 0.2686], ["In", "2d", 0.5, 0, 0.5], ["In", "8l", 0, 0.1973, 0.3432]]}}, "notes_on_the_results": {"notes": ["The relaxed crystal is itself among the listed phases, one from Alexandria.", "No lower state came from starting with parallel or opposed spins."]}, "run_times": {"relaxation_and_ground_state": ["The learned potential PET-MAD, first guess at the structure, which DFT may not use (8 atoms): 10 s on 4 vCPUs (Intel Xeon).", "r²SCAN single point, 7 runs (8 atoms): from 9 s (192 k-points, light settings) to 20 s (540 k-points) on 4 vCPUs (AMD EPYC), summing to 1.7 min.", "r²SCAN single point, 4 runs (16 atoms, 96 k-points, spin-polarised, light settings): 11 to 13 s each on 16 vCPUs (AMD EPYC), summing to 47 s.", "r²SCAN relaxation (8 atoms, 288 k-points, 5 steps): 11 s on 16 vCPUs (AMD EPYC).", "r²SCAN single point with band energies (8 atoms, 288 k-points, bands at 193 k-points): 13 s on 16 vCPUs (AMD EPYC).", "Together these used 26 vCPU-minutes."]}}